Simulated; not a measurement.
{"material": "amorphous Al₇₄Zr₂₆ oxynitride with 41% N", "family": "amorphous high-κ oxides", "design": {"base": "Al", "second": "Zr", "second_percent": 26, "third": null, "third_percent": 0, "fourth": null, "fourth_percent": 0, "nitrogen": 41}, "nominal_atomic_percent": {"Al": 31.45, "N": 23.57, "O": 33.92, "Zr": 11.05}, "method": "One cell of this glass, which learned potentials quenched from the melt and DFT then relaxed. One cell's values scatter about the glass's. Springs kept the hot anions from pairing. So fast a quench leaves more disorder than a real glass has, and the composition may really crystallise or unmix. VASP then calculated the cells in r²SCAN+rVV10 at one k-point, without spin. A cell counts as relaxed if no force is over 0.15 eV/Å. A learned potential proposes how the ions follow a strain or a field, and directions in which it slides are pinned. That can leave one cell's modulus a fifth too high. The moduli are Voigt's averages, an upper bound. Neighbours are counted within 1.32 times the cation's usual distance to its three nearest anions, and their means are over the cations. The mean bond length averages each kind of bond's median. The formation energy is from the elements' crystals and molecules, whose runs had their own cutoff and k-meshes, with no correction. The electrons' responses are plain r²SCAN's. The spectrum is of independent electrons on a finer mesh, with the empty bands raised by HSE06's shift. Tauc's line is fitted where α is 30,000 to 200,000 per cm, and no gap is given where it ends well below the cells' lowest transitions. The index is at 633 nm, from ε∞ in a finite field, with that spectrum's dispersion.", "check_against_measurements": {"summary": "Against measurements on dense films and bulk glasses of oxides and oxynitrides, this method's mean error, and its root-mean-square error in a change, were: density 1% low and 5% (45 cases); Young's modulus 18% low and 21% (29 cases); index 1% high and 3% (34 cases); dielectric constant κ 3% low and 37% (76 cases); Tauc gap 13% low and 23% (31 cases, and 1 with no value). Over amorphous materials of all sorts, they were 1% high and 2% for 50 bond lengths, and 1% high and 13% for 53 coordination numbers. No formation energy or thermal conductivity was compared.", "properties": {"density": {"bar": "met", "least_change_taken_as_resolved": "12%"}, "Young's modulus": {"bar": "missed, with an error in a change of 21% (23% among films), against a bar of 11% and 64% for predicting no change", "least_change_taken_as_resolved": "26%"}, "refractive index": {"bar": "missed, with an error in a change of 4.1% among films, against a bar of 3.5% and 19% for predicting no change", "least_change_taken_as_resolved": "7%"}, "dielectric constant κ": {"bar": "missed, with an error in a change of 37% (45% among films), against a bar of 15% and 90% for predicting no change", "least_change_taken_as_resolved": "57%"}, "Tauc gap": {"bar": "missed, with an error in a change of 23%, against a bar of 9% and 39% for predicting no change", "least_change_taken_as_resolved": "26%"}, "mean bond length": {"bar": "missed, with an error in a change of 2.7% among films, against a bar of 2% and 22% for predicting no change", "least_change_taken_as_resolved": "4%"}, "mean coordination number": {"bar": "missed, with an error in a change of 13% (15% among films), against a bar of 10% and 69% for predicting no change", "least_change_taken_as_resolved": "17%"}}}, "atoms_in_the_cell": {"Al": 32, "N": 24, "O": 34, "Zr": 11}, "density_g_per_cm3": 3.8, "youngs_modulus_gpa": 143.73, "mean_coordination": 4.558, "mean_bond_length_angstrom": 1.942, "formation_energy_ev_per_atom": -2.443, "static_dielectric_constant": 13.779, "refractive_index": 2.053, "tauc_gap_ev": 3.799, "bulk_modulus_gpa": 110.181, "shear_modulus_gpa": 56.032, "electronic_dielectric_constant": 4.051, "hse06_gap_between_levels_at_gamma_ev": 3.672, "failures": [], "structure_from_the_learned_potential": {"cubic_cell_side_angstrom": 10.619, "positions_angstrom": {"Al": [[6.168, 10.017, 8.022], [10.299, 10.523, 0.964], [4.79, 1.711, 3.51], [1.75, 8.439, 1.359], [10.251, 4.408, 0.142], [0.921, 1.989, 9.69], [0.743, 1.111, 6.752], [7.996, 5.131, 5.656], [1.749, 6.045, 2.676], [4.528, 9.342, 2.683], [5.931, 7.018, 6.8], [4.058, 4.557, 5.278], [3.637, 0.857, 8.857], [6.14, 2.561, 6.617], [2.992, 0.035, 5.377], [9.426, 3.942, 3.14], [4.584, 9.054, 0.03], [1.233, 9.856, 9.219], [0.631, 10.248, 3.637], [7.72, 5.483, 9.424], [10.036, 7.447, 3.407], [5.572, 9.403, 5.024], [6.995, 3.195, 3.431], [5.228, 6.006, 0.235], [8.677, 2.176, 0.495], [2.504, 0.561, 1.155], [8.443, 7.798, 8.639], [3.556, 7.401, 5.004], [8.363, 9.574, 3.295], [2.309, 4.884, 0.383], [4.122, 3.962, 2.471], [3.518, 9.161, 7.372]], "N": [[7.884, 4.723, 3.841], [7.71, 9.414, 8.961], [5.338, 8.825, 6.864], [1.394, 0.858, 4.947], [0.141, 10.248, 7.75], [1.006, 2.651, 7.91], [4.92, 8.01, 3.909], [3.269, 9.494, 1.296], [4.336, 0.032, 4.082], [0.886, 0.744, 2.142], [7.069, 10.124, 4.378], [9.711, 4.967, 6.328], [7.283, 1.879, 10.008], [6.891, 0.942, 7.197], [9.947, 1.17, 10.224], [0.77, 8.558, 2.873], [5.709, 2.791, 2.185], [3.266, 0.462, 7.151], [8.307, 7.786, 2.835], [2.175, 0.688, 9.953], [9.219, 3.644, 1.362], [7.117, 6.696, 5.516], [2.335, 8.489, 8.652], [2.596, 8.808, 5.759]], "O": [[9.527, 1.592, 6.639], [7.5, 3.716, 6.767], [6.287, 4.756, 10.045], [3.346, 1.86, 1.979], [1.188, 3.441, 0.009], [10.347, 7.391, 5.16], [4.881, 7.467, 10.019], [6.327, 6.596, 1.463], [5.832, 9.346, 1.343], [4.915, 5.05, 3.715], [2.267, 4.373, 2.259], [4.144, 4.683, 0.756], [8.399, 6.924, 10.246], [4.866, 10.242, 9.318], [2.437, 6.776, 1.236], [3.623, 3.008, 4.105], [2.449, 6.269, 4.237], [2.38, 4.273, 5.992], [4.387, 6.226, 6.161], [7.166, 6.578, 8.131], [0.547, 9.147, 0.128], [1.438, 6.515, 6.939], [6.189, 2.267, 4.798], [8.5, 2.207, 3.563], [0.276, 3.548, 4.122], [9.637, 10.228, 4.357], [10.121, 7.562, 8.21], [4.2, 2.511, 9.204], [9.149, 4.432, 9.294], [0.024, 5.788, 3.114], [0.598, 5.832, 0.012], [2.686, 5.146, 9.161], [4.692, 3.554, 6.691], [8.691, 10.079, 1.578]], "Zr": [[5.697, 2.854, 0.035], [0.752, 5.412, 5.314], [8.644, 0.541, 8.556], [7.526, 8.213, 0.96], [6.542, 6.491, 3.602], [1.681, 2.34, 3.397], [2.903, 3.636, 7.842], [8.076, 0.999, 5.165], [0.639, 8.472, 6.568], [9.554, 3.493, 7.503], [1.319, 6.759, 8.912]]}}, "structure_relaxed_by_dft": {"cubic_cell_side_angstrom": 10.628, "positions_angstrom": {"Al": [[6.176, 10.031, 8.028], [10.302, 10.537, 0.97], [4.77, 1.708, 3.494], [1.748, 8.45, 1.357], [10.263, 4.44, 0.147], [0.916, 1.998, 9.701], [0.723, 1.115, 6.743], [8.002, 5.137, 5.666], [1.767, 6.046, 2.682], [4.52, 9.342, 2.688], [5.94, 7.024, 6.815], [4.051, 4.574, 5.283], [3.658, 0.857, 8.868], [6.138, 2.555, 6.621], [2.992, 0.038, 5.384], [9.411, 3.909, 3.145], [4.592, 9.059, 0.028], [1.235, 9.872, 9.227], [0.634, 10.269, 3.639], [7.731, 5.491, 9.437], [10.057, 7.455, 3.419], [5.57, 9.407, 5.034], [6.982, 3.198, 3.443], [5.236, 6.011, 0.241], [8.684, 2.198, 0.49], [2.505, 0.563, 1.146], [8.463, 7.801, 8.652], [3.559, 7.403, 5.015], [8.38, 9.576, 3.312], [2.314, 4.889, 0.374], [4.127, 3.968, 2.473], [3.518, 9.169, 7.365]], "N": [[7.887, 4.722, 3.856], [7.729, 9.424, 8.947], [5.338, 8.832, 6.876], [1.4, 0.866, 4.944], [0.132, 10.266, 7.759], [0.99, 2.642, 7.914], [4.921, 8.013, 3.915], [3.27, 9.504, 1.289], [4.334, 0.022, 4.084], [0.892, 0.751, 2.136], [7.085, 10.104, 4.409], [9.715, 4.968, 6.348], [7.298, 1.905, 9.992], [6.901, 0.939, 7.2], [9.952, 1.172, 10.242], [0.77, 8.578, 2.875], [5.707, 2.8, 2.185], [3.29, 0.463, 7.157], [8.32, 7.785, 2.851], [2.181, 0.7, 9.951], [9.234, 3.661, 1.36], [7.134, 6.708, 5.531], [2.327, 8.516, 8.64], [2.588, 8.819, 5.757]], "O": [[9.524, 1.589, 6.632], [7.495, 3.722, 6.769], [6.292, 4.773, 10.054], [3.361, 1.846, 1.984], [1.183, 3.454, 0.005], [10.351, 7.392, 5.172], [4.88, 7.469, 10.031], [6.339, 6.586, 1.473], [5.833, 9.324, 1.353], [4.92, 5.043, 3.727], [2.272, 4.377, 2.256], [4.146, 4.69, 0.756], [8.409, 6.934, 10.262], [4.889, 10.26, 9.343], [2.446, 6.789, 1.244], [3.614, 3.008, 4.102], [2.464, 6.259, 4.252], [2.379, 4.282, 6.002], [4.392, 6.235, 6.173], [7.182, 6.584, 8.142], [0.557, 9.176, 0.133], [1.44, 6.516, 6.938], [6.183, 2.253, 4.799], [8.489, 2.203, 3.545], [0.261, 3.541, 4.123], [9.651, 10.252, 4.361], [10.144, 7.579, 8.232], [4.214, 2.512, 9.214], [9.166, 4.448, 9.309], [0.047, 5.803, 3.13], [0.611, 5.855, 0.004], [2.697, 5.14, 9.159], [4.688, 3.546, 6.681], [8.704, 10.073, 1.589]], "Zr": [[5.71, 2.868, 0.028], [0.737, 5.415, 5.311], [8.67, 0.534, 8.554], [7.543, 8.211, 0.982], [6.555, 6.504, 3.62], [1.676, 2.344, 3.39], [2.901, 3.619, 7.838], [8.07, 0.998, 5.159], [0.639, 8.482, 6.581], [9.531, 3.487, 7.514], [1.347, 6.766, 8.908]]}}, "run_times": ["melt and quench on the learned potential PET-MAD-S 1.6 (with VASP's single points, to correct its pressure), 6 runs (99 to 101 atoms): 7,400 to 7,930 s each on 4 vCPUs (AMD EPYC).", "r²SCAN+rVV10 relaxation in VASP, 6 runs (99 to 101 atoms): 321 to 449 s each on 16 vCPUs (AMD EPYC).", "r²SCAN response to a field in VASP, 4 runs (99 to 101 atoms): 781 to 2,261 s each on 16 vCPUs (AMD EPYC, Intel Xeon).", "r²SCAN+rVV10 force constants in VASP, 4 runs (99 to 101 atoms): 498 to 1,844 s each on 16 vCPUs (AMD EPYC).", "r²SCAN+rVV10 elastic constants in VASP, 6 runs (99 to 101 atoms): 579 to 1,043 s each on 16 vCPUs (AMD EPYC, Intel Xeon).", "HSE06 levels in VASP, 4 runs (99 to 101 atoms): 144 to 216 s each on 16 vCPUs (AMD EPYC, Intel Xeon).", "r²SCAN optical spectrum in VASP, 4 runs (99 to 101 atoms): 407 to 771 s each on 16 vCPUs (AMD EPYC)."]}